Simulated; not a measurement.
{"step": "Hf(HBr)NBr* → HfNBr* + HBr*", "face": "HfN(100)", "about": "Part of a network of reactions for the thermal atomic layer deposition of HfN on itself. The slab was cut from the crystal at rev-vdW-DF2's lattice (a = 4.529 Å), and is 6.9 Å thick, with its lowest 50% of atoms held and Hf and N outermost. In rev-vdW-DF2 it had the lowest surface energy of 6 endings with the film's own formula, of 6 low-index faces that aren't polar, each in its smallest cell. In rev-vdW-DF2's tests of this slab with Cl, CO and an adatom, a finer k-mesh than the energies' moved an energy of adsorption by up to 0.02 eV (1.1%), a wider cell (where the site was the same) by 0.01 eV (0.6%), and more held layers by 0.07 eV (3.0%), where the percentages are of those energies' mean size. Its low work function can bring the program's warning of density in the vacuum, but 7.5 Å more vacuum moved the energies of NH₃, NH₂ and Br by at most 0.001 eV (0.1% of their binding). Vibrations are taken on a rigid slab, so by the reduced mass the stretch of a bond to one of its N, other than H's, can be a quarter or more too low.", "method": "Plane-wave PAW DFT in our DFT code. rev-vdW-DF2 made the structures and vibrations, from starts that learned potentials proposed, and r²SCAN+rVV10, optB88-vdW and RPBE are single points on those structures. optB88-vdW is close kin to rev-vdW-DF2, so their agreement shows little, and RPBE has no dispersion, so it binds large fragments too weakly. A star marks what is adsorbed. Each fragment is alone in its cell on a clean face, where a film that grows is crowded and rough. Energies are electronic, with no zero-point energy unless they say so. The slab is Hf40N40, with its lowest 40 atoms held, in a cell of 1.03 nm² by 27.5 Å, with a dipole correction. Its k-mesh is 2×2 shifted for structures and 3×3 for energies, which are extrapolated from a Gaussian smearing of 0.2 eV. Each energy had a search for lower electronic states. rev-vdW-DF2's also tested for a magnet, and the other methods have spin only where it found one. Wavenumbers are with the slab held still, so by the reduced mass the stretch of a bond to one of its atoms is too low, by up to about half where that atom is much the lighter. Reactants and products are each at their lowest found, and apart, from runs that aren't among those timed here. Atoms count as bonded within 1.22 times the sum of their covalent radii plus 0.1 Å, and hollows of different stacking aren't told apart.", "search": "The learned potential PET-MAD began 18 scans and 40 guesses with the bonds half made, and refined the lowest, which it also tried at 24 other places. Another learned potential climbed from 32 copies of the lowest tops. DFT tried 2 of the lowest paths, and a lower one may exist. Moves between sites and conformers are taken to be faster than the step. One calculator jumped between all these structures, which is the likely cause of any warning on its trajectory's energy.", "known_errors": ["Against 15 barriers of small molecules on Ru, Rh, Ir and NiAl, derived from measurements (three are those of functionals that match molecular beams, one of them RPBE), the mean absolute error was 0.41 eV (46% of the mean size) in rev-vdW-DF2, 0.50 (55%) in r²SCAN+rVV10, 0.35 (39%) in optB88-vdW and 0.16 (18%) in RPBE. On average rev-vdW-DF2 put the 7 from the gas 0.56 eV (77%) too low, the 5 splittings on the surface 0.29 eV (31%) too low and the 3 recombinations 0.28 eV (22%) too high. In rev-vdW-DF2, 29 differences between them of over 0.2 eV (0.87 on average) were 58% off, and 86% had the right sign. So rev-vdW-DF2 missed our pass mark (0.2 eV and 25%, with differences under 50% off and 85% right in sign). RPBE met it. Trends between faces are barely tested. No measured case had a halogen, a precursor or a large ligand, or was on Mo or a silicide.", "In all 26 whole reactions that were checked against tabulated enthalpies (of metal halides, carbonyls and RuO₄), all four methods put the way from the gaseous precursor to the film too far uphill, by a mean 1.6 to 1.9 eV a molecule (47% to 57% of the mean size). Their spread doesn't show this error, and how it's shared among the steps is unknown.", "A random 162 steps were searched again on PET-MAD alone, about three times as hard and from another seed. In rev-vdW-DF2 its top was over 0.1 eV lower (about 14% of a typical barrier) in 24, and that much higher in 11. Only 10 of the lower ones were converged saddles that lead to the products, and those were at most 0.5 eV lower.", "As a test of the program alone, VASP made r²SCAN+rVV10 single points on the same structures for 1099 steps of smaller fragments without spin. Its barriers differed from our DFT code's by a mean 0.004 eV (0.6% of their mean size), and by at most 0.03."], "outcome": "The top is a saddle that was converged on DFT's forces, with a negative curvature along its mode. DFT relaxations from its two sides gave the structures before and after it. Those could stop at 0.05 eV/Å, so either may be a shelf and no true minimum.", "top_above_the_reactants_eV": {"rev-vdW-DF2": 0.23, "r²SCAN+rVV10": 0.18, "optB88-vdW": 0.21, "RPBE": 0.14, "range": "0.09 eV, 47% of their mean size (0.05 eV without RPBE)"}, "rates": {"about": "By transition-state theory, at kT/h over the highest in free energy of the top and the two sides, with no tunnelling, diffusion or count of equivalent paths. Where two fragments meet, a constant is per site, and is to be multiplied by both coverages. The adsorbate's atoms vibrate harmonically on a rigid slab, with imaginary modes and those under 50 cm⁻¹ raised to that, which understates the entropy of what is loosely bound.", "°C": [200, 300, 400], "forward": {"rev-vdW-DF2_zero_point_change_to_the_top_eV": 0.06, "rev-vdW-DF2_prefactor_over_the_top_at_300_°C_per_s": "5.5e+12", "log10_rate_constant_per_s": {"rev-vdW-DF2": [9.6, 10.2, 10.6], "r²SCAN+rVV10": [10.2, 10.6, 11.0], "optB88-vdW": [9.9, 10.4, 10.8], "RPBE": [10.6, 11.0, 11.3], "range": [1.0, 0.8, 0.7], "range_without_RPBE": [0.6, 0.4, 0.4]}}}, "in_rev-vdW-DF2": {"apart": {"Hf(HBr)NBr*": "Hf to 4 Hf and 1 N; Br to 1 Hf; N to 1 Hf", "HfNBr*": "Hf to 4 Hf and 1 N; Br to 1 Hf; N to 1 Hf"}, "along_the_path": {"before": {"eV_against_the_top_on_the_structures_mesh": -0.15, "parting_Hf1–Br2_Å": 2.88, "bonded": "Hf to 4 Hf and 1 N; Br to 1 Hf; N to 1 Hf"}, "top": {"eV_against_the_top_on_the_structures_mesh": 0.0, "parting_Hf1–Br2_Å": 3.31, "bonded": "Hf to 4 Hf and 1 N; Br to 1 Hf; N to 1 Hf"}, "after": {"eV_against_the_top_on_the_structures_mesh": -3.14, "parting_Hf1–Br2_Å": 4.91, "bonded": "Hf to 4 Hf and 1 N; Br to 1 Hf (×2); H to 1 Hf; N to 1 Hf"}}, "at_the_top": {"bonds_to_the_slab_Å": {"Hf1–N(s)": [2.09], "Hf1–Hf(s)": [2.98, 3.15, 3.19, 3.21], "Br4–Hf(s)": [2.84], "N5–Hf(s)": [1.96]}, "own_bonds_Å": {"Hf1–Br2": 3.31, "Br2–H3": 1.46, "Hf1–Br4": 2.74, "Hf1–N5": 1.92}, "bader_charge_e": -0.86, "bader_charges_e": {"Hf1": 1.35, "Br2": -0.14, "H3": 0.08, "Br4": -0.72, "N5": -1.44}, "work_function_eV": {"clean": 2.87, "with_it": 3.72}, "d_band_centre_of_the_bonded_atoms_when_clean_eV": 1.45, "largest_move_of_a_slab_atom_Å": 0.36, "wavenumbers_cm-1": "29i 18 41 48 60 83 105 142 182 184 279 366 633 714 2333", "structure_Å": "Hf1 0.00 0.00 2.08; Br2 -0.34 2.58 4.12; H3 0.45 3.25 5.14; Br4 2.38 -1.18 2.77; N5 -1.72 0.85 2.13; Hf(s) 1.07 2.06 -0.06; Hf(s) 2.13 -1.10 -0.06; Hf(s) -2.09 1.02 0.21; Hf(s) -1.03 -2.14 -0.04; N(s) 0.03 -0.05 -0.01"}}, "notes": ["HBr* has no energy, as it relaxed to Br* + H*.", "Past the top further bonds part, to give HfHNBr* + Br*, so the path doesn't end at the equation's products, and any backward rate follows only from detailed balance."], "doubts": ["Some of these results are doubtful; see the notes after them."], "notes_on_the_results": {"doubts": ["No minimum was found for HBr on this face, so the barrier leaves out the products. With HBr as a gas they lie 0.49 eV above the reactants in rev-vdW-DF2, and 0.26 eV above this top, so freeing it takes at least that much more."]}, "run_times": ["a search for a fragment's poses with the learned potential PET-MAD (85 atoms): 392 s on 16 vCPUs (AMD EPYC).", "a search for a step's saddles with the learned potential PET-MAD (85 atoms): 1,440 s on 16 vCPUs (AMD EPYC).", "rev-vdW-DF2 search for a saddle and its ends in our DFT code, with the learned potential PET-MAD choosing the steps, 2 runs (85 atoms): 1,166 to 1,373 s each on 16 vCPUs (AMD EPYC, Intel Xeon).", "rev-vdW-DF2 relaxation of a slab in our DFT code (80 atoms): 41 s on 16 vCPUs (AMD EPYC).", "rev-vdW-DF2 single point on a slab in our DFT code, with a search for lower electronic states, 3 runs (80 to 85 atoms): 36 to 578 s each on 16 vCPUs (AMD EPYC).", "r²SCAN+rVV10 single point on a slab in our DFT code, with a search for lower electronic states, 2 runs (80 to 85 atoms): 328 to 509 s each on 16 vCPUs (Intel Xeon).", "optB88-vdW single point on a slab in our DFT code, with a search for lower electronic states, 2 runs (80 to 85 atoms): 67 to 99 s each on 16 vCPUs (AMD EPYC, Intel Xeon).", "RPBE single point on a slab in our DFT code, with a search for lower electronic states, 2 runs (80 to 85 atoms): 66 to 116 s each on 16 vCPUs (AMD EPYC, Intel Xeon).", "searches for saddles and their ends with a learned potential, and not DFT (85 atoms): 34 s on one shared H100.", "rev-vdW-DF2 force constants of an adsorbate by finite differences in our DFT code (85 atoms): 511 s on 16 vCPUs (AMD EPYC)."]}